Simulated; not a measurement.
{"formula": "NaZnPuO5", "space_group": "C2/c", "property": "band gap", "method": {"name": "HSE06, without phonons or spin–orbit coupling", "program": "dft", "known_error": "We have no test on such magnets, and in our tests on four magnetic dioxides of actinides HSE06 missed the measured gap by 0.3 eV on average."}, "notes": ["Whether the gap is direct is judged in the zone of the magnetic cell, which is twice as large as the crystal's primitive cell and folds its bands.", "Spin–orbit coupling, which is left out, splits a partly filled f shell, and may change this gap markedly.", "The remaining notes are on the crystal's structure and ground state.", "A partly filled 5f shell has several states in r²SCAN, and a calculation can end in one that is up to 0.1 eV per atom above the lowest, with another gap and another ranking of the magnetic orders.", "r²SCAN puts the filled 5f levels of plutonium too high and the empty ones too low, so the real gap may be much wider than r²SCAN's, as it was by 1.5 to 2 eV in our tests of three dioxides.", "r²SCAN can choose the wrong magnetic order, or give one to a crystal that really has none."], "caution": "The crystal's structure or ground state is in some doubt; see the notes after the results.", "values": {"band_gap_eV": 2.79, "gap_type": "direct", "least_direct_gap_eV": 2.79, "band_gap_with_spin_orbit_eV": null}, "structure": {"cell": {"a": 6.848, "b": 9.327, "c": 7.911, "beta": 115.82}, "sites": [["Na", "4e", 0, 0.0825, 0.25], ["Zn", "4e", 0, 0.4453, 0.25], ["Pu", "4c", 0.25, 0.25, 0], ["O", "4e", 0, 0.8289, 0.25], ["O", "8f", 0.0325, 0.3106, 0.0788], ["O", "8f", 0.2501, 0.4383, 0.8893]], "relaxed_in": "r²SCAN", "starting_structure": "a calculated one from the Alexandria database"}, "ground_state": {"method": "r²SCAN", "program": "dft", "energy_above_hull_meV_per_atom": 96, "band_gap_eV": 1.51, "band_gap_with_spin_orbit_eV": 1.18, "magnetic_order": "antiferromagnetic"}, "notes_on_the_results": {"notes": ["HSE06 with spin–orbit coupling isn't set up here for magnets. The change that the coupling makes in r²SCAN would leave a gap of 2.46 eV, but what it does to this partly filled shell there needn't hold in HSE06.", "The remaining notes are on the crystal's structure and ground state.", "The ground state's moments on plutonium are the spins alone, without the orbital moments that spin–orbit coupling brings. The real moments on plutonium, and their order, may be quite different, or they may vanish.", "The ground state's band edges weren't searched for again with spin–orbit coupling, so its gap with that may be too wide."]}, "run_times": {"this_property": ["HSE06 single point with band energies (32 atoms, 3×3×3 k-mesh, bands at 7 k-points, spin-polarised): 23 min on 16 vCPUs (Intel Xeon).", "HSE06 single point with band energies (32 atoms, 3×3×3 k-mesh, bands at 7 k-points, spin-polarised): 9.6 min on 32 vCPUs (Intel Xeon).", "PBEsol+U single point, 2 runs (32 atoms, 6 k-points, spin-polarised): 24 to 26 s each on 4 vCPUs (Intel Xeon).", "PBEsol+U search for the lowest filling of the orbitals (32 atoms, 6 k-points, spin-polarised, light settings): 42 s on 4 vCPUs (Intel Xeon).", "Together these used 11 vCPU-hours."]}}